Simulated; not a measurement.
{"formula": "NaMgCl3", "space_group": "R-3", "property": "Bader charges", "method": {"name": "r²SCAN, with Bader's analysis of the density", "program": "our DFT code", "known_error": "In our tests on over 100 crystals, our DFT code's and VASP's mean charges of an element differed by 0.01 e in the median, and by about 0.3 e at most, in perchlorates, where our DFT code's match a calculation with all the electrons."}, "notes": ["A Bader charge is not an oxidation state: in a salt it's usually smaller, and in an alloy it also counts how the atoms share the space.", "Our own script averages the atoms' charges, and gives any maximum of the density on a bond between two like atoms of a non-metal or metalloid to those atoms.", "The remaining notes are on the crystal's structure and ground state.", "The gap of a halide in r²SCAN is typically 25 to 35% too narrow, by our tests."], "caution": "The crystal's structure or ground state is in some doubt; see the notes after the results.", "values": {"mean_charges_e": {"Na": 0.89, "Mg": 1.74, "Cl": -0.88}, "mean_basin_volumes_Å3": {"Na": 9.3, "Mg": 5.6, "Cl": 32.8}}, "structure": {"cell": {"a": 6.514, "c": 18.583}, "sites": [["Na", "6c", 0, 0, 0.147], ["Mg", "6c", 0, 0, 0.3393], ["Cl", "18f", 0.0096, 0.3715, 0.9233]], "relaxed_in": "r²SCAN", "starting_structure": "a calculated one from the Materials Cloud three-dimensional crystals database, as copied in the data set Massive Atomic Diversity"}, "ground_state": {"method": "r²SCAN", "program": "our DFT code", "energy_above_hull_meV_per_atom": 6, "magnetic_order": "none"}, "notes_on_the_results": {"notes": ["The remaining notes are on the crystal's structure and ground state.", "Only estimates put some other structures of this formula higher, so one may still be lower. They rest partly on a stored DFT result in our DFT code's r²SCAN+rVV10, shifted by a fit to the scale of our DFT code's r²SCAN, and partly on structures that a learned potential relaxed, and DFT didn't."]}, "run_times": {"this_property": ["Our DFT code, r²SCAN single point with Bader charges (10 atoms, 196 k-points): 9 s on 4 vCPUs (AMD EPYC)."]}}